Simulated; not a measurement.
{"material": "P4/mmm Ba₂Nb₅O₉(001) on Pm-3m Ba₃SnO(100)", "family": "joints between two conductors", "design": {"substrate": "Ba3SnO", "film": "Ba2Nb5O9", "fit": 1}, "method": "One abrupt interface between two stoichiometric slabs in vacuum, at 0 K, with the film strained to the substrate. Indices are on the axes of each space group's standard setting. Each crystal was relaxed beforehand in r²SCAN+rVV10 in VASP. The learned potential PET-MAD ranked its faces and endings, and with D3 chose the arrangement, and but for magnetic metals and some other magnets set the film's thinning and inner displacements and each slab's far face, which DFT holds as they are. r²SCAN+rVV10 in our DFT code (PAW, 480 eV, dipole correction) relaxed up to 6 Å on each side of the interface, and the same atoms of each slab alone, for up to three pairs of endings. The values are those of the pair with the highest work of separation less the cost of its two cuts, which is the potential's less what the bare slabs gain in DFT.", "check_against_measurements": {"summary": "The works were compared with published values for 30 pairs. The 6 pairs of solid elements, whose values rest on estimated surface energies, were 0.27 J/m² off (root mean square), but the 24 of a metal on a carbide, nitride or boride, mostly measured as liquid drops and then raised by 28% (the median by which the solid metals' calculated surface energies exceed their liquids' measured surface tensions), were 1.3 J/m² too high on average, and their differences hardly beat predicting none (1.15 against 1.26 J/m²). The work functions of 41 faces, nearly all of elements, were 0.31 eV off, and 0.11 eV too low on average. Works between other compounds, and the distance, are unchecked. About a fifth of the library was added after this comparison: most of its magnets, ordered alloys and semimetals, every crystal of over 24 atoms, and those with Pr, Nd or a noble gas.", "properties": {"work of separation": {"bar": "missed, with an error in a change of 1.18 J/m², against a bar of 0.45 and 1.44 for predicting no change", "least_change_taken_as_resolved": "1.45 J/m²"}, "contact potential": {"bar": "missed, with an error in a change of 0.41 eV, against a bar of 0.30 and 0.82 for predicting no change", "least_change_taken_as_resolved": "0.45 eV"}}}, "warnings": ["Nothing tests how far the two crystals would react in time, or whether this interface could be grown. Other faces, endings or oxygen contents can give very different values."], "caution": "Some of these results are doubtful; see the notes after them.", "substrate": {"formula": "Ba3SnO", "space_group": "Pm-3m", "lattice_lengths_A": [5.438, 5.438, 5.438], "face": "(100)", "cells_in_the_ending": 1, "outer_planes_before_relaxing": "Ba₂O, BaSn at 2.7 Å", "on_the_relaxed_bare_face": "each element's outermost atom lies at a depth of 0.0 Å for Ba, 0.2 Å for O and 2.6 Å for Sn", "bare_work_function_eV": 2.63}, "film": {"formula": "Ba2Nb5O9", "space_group": "P4/mmm", "lattice_lengths_A": [4.168, 4.168, 12.203], "face": "(001)", "cells_in_the_ending": 1, "outer_planes_before_relaxing": "NbO₂, Nb₂O at 2.1 Å", "on_the_relaxed_bare_face": "each element's outermost atom lies at a depth of 0.0 Å for O, 0.1 Å for Nb and 5.9 Å for Ba", "note": "The lattice lengths are the unstrained crystal's, and the bare levels the strained film's.", "bare_work_function_eV": 3.42}, "fit": "8 cells of Ba₂Nb₅O₉(001) on 5 of Ba₃SnO(100), with [1-10] along [012], in 147.8 Å² and 203 atoms; the film is strained by +3.1% and +3.1% in the plane and −1.8% along its normal", "values": {"work_of_separation_J_per_m2": 1.53, "shortest_distance_across_A": 2.29, "contact_potential_eV": 0.79}, "standard_errors": {}, "definitions": {"work_of_separation_J_per_m2": "The energy to part the interface into two relaxed slabs, with the film still strained.", "shortest_distance_across_A": "The shortest distance between an atom of the substrate and one of the film.", "contact_potential_eV": "The film's work function less the substrate's, on the bare faces that join."}, "search": ["the learned potential PET-MAD, with D3's dispersion, relaxed 32 placings of 4 pairs of endings, and has a work of separation of 1.55 J/m² for this one", "Ba₃SnO ends, before relaxing and in one cell of its face, in Ba₂O, BaSn at 2.7 Å", "Ba₂Nb₅O₉ ends, before relaxing and in one cell of its face, in NbO₂, Nb₂O at 2.1 Å"], "other_endings": ["in the same DFT with Ba₃SnO ending in BaSn, Ba₂O at 2.7 Å, which ranks 0.34 J/m² behind: contact potential +0.40 eV and work of separation 1.18 J/m², with a bare work function of 3.02 eV for Ba₃SnO and O–Ba nearest across (its joined cell's furthest atom, of Ba, moved 2.12 Å; less sure, for a rearranged joined cell, the start of a reaction or of mixing and an unsettled relaxation)", "in the same DFT with Ba₃SnO ending in BaSn, Ba₂O at 2.7 Å and Ba₂Nb₅O₉ ending in BaO, NbO₂ at 2.1 Å, which ranks 0.85 J/m² behind: contact potential −1.74 eV and work of separation 0.67 J/m², with a bare work function of 3.02 eV for Ba₃SnO, a bare work function of 1.28 eV for Ba₂Nb₅O₉ and O–Ba nearest across (its joined cell's furthest atom, of Ba, moved 0.53 Å)"], "bonding": "shortest distance across 2.29 Å (Nb–O, the film's atom first); contacts within 1.17 times their covalent radii and 0.7 Å of both atoms' shortest: Nb–O 2.7 per nm² at 2.29–2.34 Å, O–Ba 12.9 per nm² at 2.53–3.25 Å, Nb–Ba 2.0 per nm² at 3.11–3.28 Å", "structure": {"cell_A": [[5.438, 10.876, 0.0], [-10.876, 5.438, 0.0], [0.0, 0.0, 40.32]], "symbols": "Ba Sn Ba Ba O Ba Sn Ba Ba O Ba Sn Ba Ba O Ba Sn Ba Ba O Ba Sn Ba Ba O Ba Sn Ba Ba O Ba Sn Ba Ba O Ba Sn Ba Ba O Ba Sn Ba Ba O Ba Sn Ba Ba O Ba Sn Ba Ba O Ba Sn Ba Ba O Ba Sn Ba Ba O Ba Sn Ba Ba O Ba Sn Ba Ba O Ba O Nb O O O Ba O O Nb Nb Nb O Nb O O Ba O Nb O O O Ba O O Nb Nb Nb O Nb O O Ba O Nb O O O Ba O O Nb Nb Nb O Nb O O Ba O Nb O O O Ba O O Nb Nb Nb O Nb O O Ba O Nb O O O Ba O O Nb Nb Nb O Nb O O Ba O Nb O O O Ba O O Nb Nb Nb O Nb O O Ba O Nb O O O Ba O O Nb Nb Nb O Nb O O Ba O Nb O O O Ba O O Nb Nb Nb O Nb O O", "substrate_atoms": 75, "positions_from_the_learned_potential_A": [[-2.73, 8.16, 7.09], [-5.45, 5.45, 7.57], [-5.44, 8.17, 9.98], [-2.73, 5.44, 9.98], [-2.74, 8.16, 9.83], [-2.72, 8.16, 12.69], [-5.44, 5.44, 12.69], [-5.44, 8.16, 15.41], [-2.72, 5.44, 15.41], [-2.72, 8.16, 15.41], [-2.49, 8.3, 18.16], [-5.44, 5.32, 18.16], [-4.86, 7.9, 20.84], [-2.96, 5.04, 20.61], [-2.57, 9.04, 21.09], [-2.73, 13.6, 7.09], [-5.45, 10.89, 7.57], [-5.44, 13.6, 9.98], [-2.73, 10.88, 9.98], [-2.74, 13.6, 9.83], [-2.72, 13.59, 12.69], [-5.44, 10.88, 12.69], [-5.44, 13.59, 15.41], [-2.72, 10.88, 15.41], [-2.72, 13.59, 15.41], [-2.8, 13.97, 18.19], [-5.47, 10.83, 18.07], [-5.76, 13.5, 20.49], [-2.86, 11.34, 20.46], [-3.35, 13.85, 21.01], [-8.17, 8.16, 7.09], [-0.01, 0.01, 7.57], [-0.0, 2.73, 9.98], [-8.16, 5.44, 9.98], [-8.17, 8.16, 9.83], [-8.16, 8.16, 12.69], [0.0, 0.0, 12.69], [-0.0, 2.72, 15.41], [-8.16, 5.44, 15.41], [-8.16, 8.16, 15.41], [-7.86, 7.94, 18.23], [-10.81, 5.56, 18.16], [-0.22, 3.0, 20.61], [-8.11, 5.58, 21.41], [-7.3, 8.18, 21.04], [2.71, 8.16, 7.09], [-0.01, 5.45, 7.57], [-0.0, 8.17, 9.98], [2.71, 5.44, 9.98], [2.7, 8.16, 9.83], [2.72, 8.16, 12.69], [-0.0, 5.44, 12.69], [-0.0, 8.16, 15.41], [2.72, 5.44, 15.41], [2.72, 8.16, 15.41], [2.41, 8.02, 18.2], [-0.14, 5.49, 18.19], [0.01, 8.31, 21.41], [-8.25, 10.51, 20.69], [2.65, 7.59, 20.99], [-2.73, 2.72, 7.09], [-0.01, 10.89, 7.57], [-5.44, 2.73, 9.98], [2.71, 10.88, 9.98], [-2.74, 2.73, 9.83], [-2.72, 2.72, 12.69], [-0.0, 10.88, 12.69], [-5.44, 2.72, 15.41], [2.72, 10.88, 15.41], [-2.72, 2.72, 15.41], [-2.81, 2.51, 17.95], [0.06, 10.82, 18.13], [0.08, 13.22, 20.8], [3.14, 10.91, 20.84], [-2.73, 2.58, 20.45], [0.09, 8.36, 33.02], [2.78, 6.98, 33.23], [2.8, 7.0, 31.3], [2.12, 9.03, 31.3], [0.75, 6.31, 31.3], [2.79, 6.99, 29.34], [0.08, 8.35, 29.17], [2.12, 9.03, 27.36], [0.77, 6.31, 27.36], [2.82, 6.99, 27.2], [2.15, 8.99, 25.26], [0.8, 6.33, 25.25], [0.08, 8.35, 25.31], [2.81, 7.16, 23.23], [2.05, 9.13, 23.19], [0.78, 6.35, 23.15], [-2.62, 2.92, 33.02], [0.06, 1.54, 33.23], [0.08, 1.56, 31.3], [-0.59, 3.59, 31.3], [3.47, 11.75, 31.3], [0.07, 1.55, 29.34], [-2.64, 2.91, 29.17], [-0.59, 3.6, 27.39], [3.48, 11.74, 27.41], [0.08, 1.55, 27.22], [-0.6, 3.6, 25.28], [3.49, 11.76, 25.31], [-2.64, 2.92, 25.36], [0.04, 1.47, 23.42], [-0.57, 3.55, 23.2], [3.43, 11.72, 23.26], [1.45, 4.28, 33.02], [-6.74, 8.34, 33.23], [-6.71, 8.35, 31.3], [-7.39, 10.39, 31.3], [-8.76, 7.67, 31.3], [-6.72, 8.35, 29.34], [1.44, 4.27, 29.17], [-7.38, 10.4, 27.34], [-8.75, 7.67, 27.37], [-6.72, 8.37, 27.2], [-7.4, 10.4, 25.2], [-8.72, 7.7, 25.27], [1.44, 4.28, 25.31], [-6.9, 8.36, 23.25], [-7.46, 10.44, 23.15], [-8.85, 7.6, 23.21], [-5.34, 11.08, 33.02], [-2.66, 9.7, 33.23], [-2.64, 9.71, 31.3], [-3.31, 11.75, 31.3], [-4.68, 9.03, 31.3], [-2.65, 9.71, 29.34], [-5.35, 11.07, 29.17], [-3.33, 11.74, 27.33], [-4.69, 9.05, 27.34], [-2.66, 9.71, 27.2], [-3.32, 11.75, 25.18], [-4.68, 9.04, 25.21], [-5.36, 11.07, 25.23], [-2.64, 9.55, 23.25], [-3.26, 11.69, 23.12], [-4.74, 8.98, 23.17], [4.17, 9.72, 33.02], [-4.02, 13.77, 33.23], [-4.0, 13.79, 31.3], [-4.67, 15.83, 31.3], [-6.04, 13.11, 31.3], [-4.01, 13.78, 29.34], [4.16, 9.71, 29.17], [-4.67, 15.82, 27.36], [-6.03, 13.09, 27.32], [-4.0, 13.77, 27.2], [-4.66, 15.78, 25.26], [-6.02, 13.11, 25.18], [4.17, 9.7, 25.31], [-3.83, 13.77, 23.21], [-4.63, 15.8, 23.16], [-5.99, 13.16, 23.11], [-8.06, 5.64, 33.02], [-5.38, 4.26, 33.23], [-5.35, 4.28, 31.3], [-6.03, 6.31, 31.3], [-1.96, 14.47, 31.3], [-5.37, 4.27, 29.34], [-8.07, 5.63, 29.17], [-6.04, 6.32, 27.36], [-1.96, 14.47, 27.37], [-5.35, 4.28, 27.23], [-6.05, 6.33, 25.26], [-1.99, 14.44, 25.26], [-8.08, 5.63, 25.31], [-5.3, 4.37, 23.4], [-6.07, 6.34, 23.14], [-7.3, 3.66, 23.2], [-3.98, 7.0, 33.02], [-1.3, 5.62, 33.23], [-1.28, 5.64, 31.3], [-1.95, 7.67, 31.3], [-3.32, 4.95, 31.3], [-1.29, 5.63, 29.34], [-3.99, 6.99, 29.17], [-1.96, 7.67, 27.39], [-3.32, 4.96, 27.4], [-1.27, 5.63, 27.23], [-1.98, 7.7, 25.28], [-3.32, 4.96, 25.29], [-4.01, 7.0, 25.32], [-1.19, 5.59, 23.39], [-1.88, 7.58, 23.23], [-3.28, 4.99, 23.22], [-1.26, 12.44, 33.02], [1.42, 11.06, 33.23], [1.44, 11.07, 31.3], [0.76, 13.11, 31.3], [-0.6, 10.39, 31.3], [1.43, 11.07, 29.34], [-1.28, 12.43, 29.17], [0.75, 13.11, 27.41], [-0.61, 10.39, 27.37], [1.43, 11.07, 27.23], [0.77, 13.12, 25.31], [-0.63, 10.38, 25.27], [-1.29, 12.42, 25.31], [1.34, 11.12, 23.44], [0.73, 13.16, 23.26], [-0.62, 10.35, 23.17]], "relaxed_positions_A": [[-2.73, 8.16, 7.09], [-5.45, 5.45, 7.57], [-5.44, 8.17, 9.98], [-2.73, 5.44, 9.98], [-2.74, 8.16, 9.83], [-2.72, 8.16, 12.69], [-5.44, 5.44, 12.69], [-5.44, 8.16, 15.41], [-2.72, 5.44, 15.41], [-2.72, 8.16, 15.41], [-2.5, 8.28, 18.22], [-5.43, 5.34, 18.11], [-4.91, 7.89, 20.87], [-2.95, 5.06, 20.64], [-2.59, 8.98, 21.05], [-2.73, 13.6, 7.09], [-5.45, 10.89, 7.57], [-5.44, 13.6, 9.98], [-2.73, 10.88, 9.98], [-2.74, 13.6, 9.83], [-2.72, 13.59, 12.69], [-5.44, 10.88, 12.69], [-5.44, 13.59, 15.41], [-2.72, 10.88, 15.41], [-2.72, 13.59, 15.41], [-2.78, 13.96, 18.21], [-5.47, 10.84, 18.09], [-5.73, 13.55, 20.56], [-2.86, 11.3, 20.51], [-3.28, 13.83, 21.0], [-8.17, 8.16, 7.09], [-0.01, 0.01, 7.57], [-0.0, 2.73, 9.98], [-8.16, 5.44, 9.98], [-8.17, 8.16, 9.83], [-8.16, 8.16, 12.69], [0.0, 0.0, 12.69], [0.0, 2.72, 15.41], [-8.16, 5.44, 15.41], [-8.16, 8.16, 15.41], [-7.89, 7.99, 18.25], [-10.84, 5.53, 18.13], [-0.2, 2.95, 20.64], [-8.1, 5.57, 21.42], [-7.36, 8.2, 21.01], [2.71, 8.16, 7.09], [-0.01, 5.45, 7.57], [-0.0, 8.17, 9.98], [2.71, 5.44, 9.98], [2.7, 8.16, 9.83], [2.72, 8.16, 12.69], [0.0, 5.44, 12.69], [0.0, 8.16, 15.41], [2.72, 5.44, 15.41], [2.72, 8.16, 15.41], [2.43, 8.01, 18.22], [-0.12, 5.41, 18.11], [0.02, 8.35, 21.44], [-8.28, 10.55, 20.76], [2.67, 7.64, 20.97], [-2.73, 2.72, 7.09], [-0.01, 10.89, 7.57], [-5.44, 2.73, 9.98], [2.71, 10.88, 9.98], [-2.74, 2.73, 9.83], [-2.72, 2.72, 12.69], [0.0, 10.88, 12.69], [-5.44, 2.72, 15.41], [2.72, 10.88, 15.41], [-2.72, 2.72, 15.41], [-2.82, 2.56, 17.96], [0.04, 10.84, 18.09], [0.04, 13.25, 20.82], [3.08, 10.89, 20.83], [-2.72, 2.58, 20.46], [0.1, 8.36, 33.01], [2.78, 6.98, 33.22], [2.81, 7.0, 31.29], [2.13, 9.03, 31.29], [0.76, 6.31, 31.29], [2.8, 6.99, 29.33], [0.09, 8.35, 29.16], [2.13, 9.02, 27.37], [0.78, 6.32, 27.35], [2.82, 6.99, 27.2], [2.13, 9.05, 25.27], [0.73, 6.3, 25.25], [0.08, 8.35, 25.27], [2.84, 7.17, 23.25], [2.06, 9.13, 23.2], [0.8, 6.36, 23.16], [-2.62, 2.92, 33.01], [0.07, 1.54, 33.22], [0.09, 1.56, 31.29], [-0.59, 3.59, 31.29], [3.48, 11.75, 31.29], [0.08, 1.55, 29.33], [-2.63, 2.92, 29.16], [-0.59, 3.59, 27.37], [3.48, 11.75, 27.39], [0.08, 1.54, 27.22], [-0.6, 3.61, 25.27], [3.48, 11.75, 25.3], [-2.63, 2.92, 25.29], [0.04, 1.44, 23.37], [-0.57, 3.56, 23.2], [3.45, 11.71, 23.24], [1.46, 4.28, 33.01], [-6.73, 8.34, 33.22], [-6.71, 8.36, 31.29], [-7.39, 10.39, 31.29], [-8.76, 7.67, 31.29], [-6.72, 8.35, 29.33], [1.45, 4.28, 29.16], [-7.39, 10.4, 27.34], [-8.75, 7.68, 27.38], [-6.72, 8.37, 27.2], [-7.4, 10.41, 25.23], [-8.78, 7.67, 25.28], [1.44, 4.28, 25.27], [-6.9, 8.39, 23.27], [-7.45, 10.45, 23.17], [-8.85, 7.61, 23.22], [-5.34, 11.08, 33.01], [-2.65, 9.7, 33.22], [-2.63, 9.72, 31.29], [-3.31, 11.75, 31.29], [-4.68, 9.03, 31.29], [-2.64, 9.71, 29.33], [-5.35, 11.07, 29.16], [-3.33, 11.74, 27.33], [-4.69, 9.04, 27.35], [-2.66, 9.71, 27.2], [-3.32, 11.74, 25.21], [-4.7, 9.03, 25.24], [-5.36, 11.07, 25.23], [-2.68, 9.54, 23.27], [-3.27, 11.67, 23.13], [-4.75, 8.99, 23.18], [4.18, 9.72, 33.01], [-4.01, 13.78, 33.22], [-3.99, 13.79, 31.29], [-4.67, 15.83, 31.29], [-6.04, 13.11, 31.29], [-4.0, 13.79, 29.33], [4.17, 9.71, 29.16], [-4.67, 15.81, 27.36], [-6.03, 13.1, 27.33], [-4.0, 13.77, 27.2], [-4.69, 15.85, 25.26], [-6.04, 13.1, 25.21], [4.16, 9.71, 25.27], [-3.81, 13.73, 23.24], [-4.62, 15.79, 23.18], [-5.97, 13.15, 23.14], [-8.06, 5.64, 33.01], [-5.37, 4.26, 33.22], [-5.35, 4.28, 31.29], [-6.03, 6.31, 31.29], [-1.96, 14.47, 31.29], [-5.36, 4.27, 29.33], [-8.07, 5.64, 29.16], [-6.04, 6.32, 27.36], [-1.97, 14.47, 27.37], [-5.36, 4.29, 27.22], [-6.04, 6.31, 25.26], [-1.95, 14.46, 25.28], [-8.07, 5.63, 25.27], [-5.31, 4.38, 23.36], [-6.08, 6.35, 23.16], [-7.3, 3.65, 23.21], [-3.98, 7.0, 33.01], [-1.29, 5.62, 33.22], [-1.27, 5.64, 31.29], [-1.95, 7.67, 31.29], [-3.32, 4.96, 31.29], [-1.28, 5.63, 29.33], [-3.99, 6.99, 29.16], [-1.96, 7.68, 27.38], [-3.32, 4.96, 27.38], [-1.26, 5.63, 27.22], [-1.96, 7.65, 25.29], [-3.31, 4.96, 25.29], [-4.0, 6.99, 25.27], [-1.18, 5.59, 23.35], [-1.89, 7.59, 23.24], [-3.29, 4.99, 23.22], [-1.26, 12.44, 33.01], [1.43, 11.06, 33.22], [1.45, 11.07, 31.29], [0.77, 13.11, 31.29], [-0.6, 10.39, 31.29], [1.44, 11.07, 29.33], [-1.27, 12.43, 29.16], [0.76, 13.11, 27.4], [-0.61, 10.38, 27.37], [1.43, 11.06, 27.22], [0.77, 13.11, 25.31], [-0.6, 10.4, 25.27], [-1.28, 12.42, 25.28], [1.33, 11.11, 23.39], [0.73, 13.14, 23.26], [-0.63, 10.34, 23.18]], "largest_force_eV_per_A": 0.355}, "notes_on_the_results": {"warnings": ["Ba₃SnO has few states at its Fermi level, which its faces, strain or doping can therefore move, and it's calculated without spin–orbit coupling.", "The crystals have begun to react or mix, and the values include that. These atoms have lost at least half of their shortest bonds to their own crystal, and are bonded to the other: 2 Ba of Ba₃SnO (from O to O).", "Relaxation hadn't settled in the joined cell (0.35 eV/Å)."]}, "run_times": ["structure search with the learned potential PET-MAD and D3 (203 atoms): 468 s on 16 vCPUs (AMD EPYC).", "r²SCAN+rVV10 relaxation of a slab in our DFT code, 8 runs (75 to 203 atoms): 533 to 34,241 s each on 16 vCPUs (Intel Xeon).", "r²SCAN+rVV10 relaxation of a slab in our DFT code, 2 runs (128 to 203 atoms): 528 to 3,964 s each on 16 vCPUs (Intel Xeon).", "r²SCAN+rVV10 single point of a slab in our DFT code, 3 runs (203 atoms): 2,496 to 3,090 s each on 60 vCPUs (Intel Xeon).", "r²SCAN+rVV10 single point of a slab in our DFT code, 4 runs (75 to 128 atoms): 797 to 1,163 s each on 16 vCPUs (Intel Xeon).", "r²SCAN+rVV10 relaxation of a slab in our DFT code (128 atoms): 264 s on 16 vCPUs (Intel Xeon)."]}